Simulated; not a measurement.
{"series": "Ir(C2H5)(CO)3* → Ir(CO)3* + C2H5*, on the clean faces of conductors", "what_changes": "the face", "about": "These values are gathered from the members' own records, and the series may have further members that aren't given here. A pair of members is compared in the methods that have both. The methods disagree on it if two put it in opposite orders, each by more than any stated margin, and it's otherwise too close to tell if one is within that margin. Signs are counted likewise. A percentage is null where the mean size is within the margin. Agreement between methods doesn't show that they're right.", "quantities": [{"quantity": "the reaction's energy, in eV", "methods_and_checks": ["Plane-wave PAW DFT. rev-vdW-DF2 made the structures and vibrations, from starts that learned potentials proposed, and r²SCAN+rVV10, optB88-vdW and RPBE are single points on those structures. optB88-vdW is close kin to rev-vdW-DF2, so their agreement shows little, and RPBE has no dispersion, so it binds large fragments too weakly. A star marks what is adsorbed. Each fragment is alone in its cell on a clean face, where a film that grows is crowded and rough. Energies are electronic, with no zero-point energy unless they say so. Against 9 binding energies of H, O and small molecules on Ru, Rh and Ir, derived from measurements, the mean absolute error was 0.33 eV (29% of the mean size) in rev-vdW-DF2, 0.49 (43%) in r²SCAN+rVV10, 0.33 (29%) in optB88-vdW and 0.29 (25%) in RPBE. In rev-vdW-DF2, all of them were too strong. RPBE's error is mostly that of NH₃ and two alkanes, which it binds too weakly or not at all. In rev-vdW-DF2, 7 differences between them of over 0.2 eV (0.61 on average) were 25% off, and 100% had the right sign. So rev-vdW-DF2 missed our pass mark (0.2 eV and 25%, with differences under 50% off and 85% right in sign). Trends between faces are barely tested. No measured case had a halogen, a precursor or a large ligand, or was on Mo or a compound. In all 26 whole reactions that were checked against tabulated enthalpies (of metal halides, carbonyls and RuO₄), all four methods put the way from the gaseous precursor to the film too far uphill, by a mean 1.6 to 1.9 eV a molecule (47% to 57% of the mean size). Their spread doesn't show this error, and how it's shared among the steps is unknown."], "members": [{"member": "Ir(111)", "note": "Ir(C2H5)(CO)3* has a ligand that touches its Ir only by another atom than the usual C, which is 2.69 Å away.", "rev-vdW-DF2": 0.0, "r²SCAN+rVV10": 0.11, "optB88-vdW": -0.14, "RPBE": -0.38}, {"member": "IrAl(110)", "rev-vdW-DF2": -0.14, "r²SCAN+rVV10": -0.05, "optB88-vdW": -0.11, "RPBE": -0.18}], "agreement": {"margin": 0.05, "all methods but RPBE": {"on_each_member's_sign": {"agree": 0, "disagree": 1, "too_close_to_tell": 1}, "on_each_pair's_order": {"agree": 0, "disagree": 0, "too_close_to_tell": 1}}, "all methods": {"on_each_member's_sign": {"agree": 0, "disagree": 1, "too_close_to_tell": 1}, "on_each_pair's_order": {"agree": 0, "disagree": 1}}, "r²SCAN+rVV10 against rev-vdW-DF2": {"on_each_member's_sign": {"agree": 0, "disagree": 0, "too_close_to_tell": 2}, "on_each_pair's_order": {"agree": 1, "disagree": 0}, "mean_difference": 0.1, "mean_absolute_difference_as_percent_of_the_mean_size": 142.9, "mean_absolute_difference_in_changes_between_members_as_percent_of_their_mean_size": 14.3}, "optB88-vdW against rev-vdW-DF2": {"on_each_member's_sign": {"agree": 1, "disagree": 0, "too_close_to_tell": 1}, "on_each_pair's_order": {"agree": 0, "disagree": 0, "too_close_to_tell": 1}, "mean_difference": -0.055, "mean_absolute_difference_as_percent_of_the_mean_size": 121.4, "mean_absolute_difference_in_changes_between_members_as_percent_of_their_mean_size": 121.4}, "RPBE against rev-vdW-DF2": {"on_each_member's_sign": {"agree": 1, "disagree": 0, "too_close_to_tell": 1}, "on_each_pair's_order": {"agree": 0, "disagree": 1}, "mean_difference": -0.21, "mean_absolute_difference_as_percent_of_the_mean_size": 300.0, "mean_absolute_difference_in_changes_between_members_as_percent_of_their_mean_size": 242.9}}}, {"quantity": "the barrier, as the rise from the reactants to the highest of them, the top and the products, in eV", "methods_and_checks": ["Plane-wave PAW DFT. rev-vdW-DF2 made the structures and vibrations, from starts that learned potentials proposed, and r²SCAN+rVV10, optB88-vdW and RPBE are single points on those structures. optB88-vdW is close kin to rev-vdW-DF2, so their agreement shows little, and RPBE has no dispersion, so it binds large fragments too weakly. A star marks what is adsorbed. Each fragment is alone in its cell on a clean face, where a film that grows is crowded and rough. Energies are electronic, with no zero-point energy unless they say so. Against 15 barriers of small molecules on Ru, Rh, Ir and NiAl, derived from measurements (three are those of functionals that match molecular beams, one of them RPBE), the mean absolute error was 0.41 eV (46% of the mean size) in rev-vdW-DF2, 0.50 (55%) in r²SCAN+rVV10, 0.35 (39%) in optB88-vdW and 0.16 (18%) in RPBE. On average rev-vdW-DF2 put the 7 from the gas 0.56 eV (77%) too low, the 5 splittings on the surface 0.29 eV (31%) too low and the 3 recombinations 0.28 eV (22%) too high. In rev-vdW-DF2, 29 differences between them of over 0.2 eV (0.87 on average) were 58% off, and 86% had the right sign. So rev-vdW-DF2 missed our pass mark (0.2 eV and 25%, with differences under 50% off and 85% right in sign). RPBE met it. Trends between faces are barely tested. No measured case had a halogen, a precursor or a large ligand, or was on Mo or a silicide. In all 26 whole reactions that were checked against tabulated enthalpies (of metal halides, carbonyls and RuO₄), all four methods put the way from the gaseous precursor to the film too far uphill, by a mean 1.6 to 1.9 eV a molecule (47% to 57% of the mean size). Their spread doesn't show this error, and how it's shared among the steps is unknown."], "members": [{"member": "Ir(111)", "note": "Ir(C2H5)(CO)3* has a ligand that touches its Ir only by another atom than the usual C, which is 2.69 Å away.", "rev-vdW-DF2": 1.05, "r²SCAN+rVV10": 1.1, "optB88-vdW": 1.08, "RPBE": 1.35}, {"member": "IrAl(110)", "rev-vdW-DF2": 1.15, "r²SCAN+rVV10": 1.19, "optB88-vdW": 1.25, "RPBE": 1.32}], "agreement": {"margin": 0.05, "all methods but RPBE": {"on_each_member's_sign": {"agree": 2, "disagree": 0}, "on_each_pair's_order": {"agree": 1, "disagree": 0}}, "all methods": {"on_each_member's_sign": {"agree": 2, "disagree": 0}, "on_each_pair's_order": {"agree": 0, "disagree": 0, "too_close_to_tell": 1}}, "r²SCAN+rVV10 against rev-vdW-DF2": {"on_each_member's_sign": {"agree": 2, "disagree": 0}, "on_each_pair's_order": {"agree": 1, "disagree": 0}, "mean_difference": 0.045, "mean_absolute_difference_as_percent_of_the_mean_size": 4.1, "mean_absolute_difference_in_changes_between_members_as_percent_of_their_mean_size": 10.0}, "optB88-vdW against rev-vdW-DF2": {"on_each_member's_sign": {"agree": 2, "disagree": 0}, "on_each_pair's_order": {"agree": 1, "disagree": 0}, "mean_difference": 0.065, "mean_absolute_difference_as_percent_of_the_mean_size": 5.9, "mean_absolute_difference_in_changes_between_members_as_percent_of_their_mean_size": 70.0}, "RPBE against rev-vdW-DF2": {"on_each_member's_sign": {"agree": 2, "disagree": 0}, "on_each_pair's_order": {"agree": 0, "disagree": 0, "too_close_to_tell": 1}, "mean_difference": 0.235, "mean_absolute_difference_as_percent_of_the_mean_size": 21.4, "mean_absolute_difference_in_changes_between_members_as_percent_of_their_mean_size": 130.0}}}]}